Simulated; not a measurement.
{"formula": "In2ZrF6", "space_group": "P-3m1", "property": "relaxed structure and formation energy", "method": {"name": "r²SCAN+rVV10", "program": "dft", "known_error": "On layered crystals in our tests, it missed measured formation enthalpies by 0.08 eV per atom and volumes by 1.9% on average; but in 131 F-rich crystals, r²SCAN+rVV10, mostly without a U, made every volume smaller than the measured one, by 6% on average. Its competing phases and elements may have used any of our builds. Put on one zero, their energies agreed within 0.13 meV per atom in nine of ten, but about one magnetic run in fifty ended in another state."}, "notes": ["DFT took every step of the relaxation. No distortion of lower symmetry was looked for, except any that an order of spins or orbitals brings, so the crystal may be unstable against one.", "The hull is built from a list of measured and predicted phases of these elements, in the same method. Most of those were relaxed by a learned potential and then loosely by DFT, which in a few left the potential's cell as it was.", "In our tests the cohesive energies of 22 transition metals missed by 0.4 eV per atom on average, and a compound carries its elements' errors in proportion.", "The formation energy is relative to fcc In, ω-Zr (lower in r²SCAN+rVV10 than its usual form) and F₂ molecules.", "The gap of a halide in r²SCAN+rVV10 is typically 25 to 35% too narrow, by our tests."], "caution": "Some of these results are doubtful; see the notes after them.", "values": {"formation_energy_eV_per_atom": -3.046, "energy_above_hull_meV_per_atom": 69, "cohesive_energy_eV_per_atom": 4.89, "band_gap_eV": 1.11, "gap_is_direct": false, "least_direct_gap_eV": 2.2, "density_g_per_cm3": 3.97, "volume_Å3_per_atom": 20.21, "magnetic_order": "none", "dimensions_of_bonding": 2, "is_polar": false, "nearest_neighbours_Å": {"Zr–F": 2.01, "In–F": 2.29}, "neighbours": {"In": "3 F at 2.29 Å [InF₃ trigonal pyramid]", "Zr": "6 F at 2.01 Å [ZrF₆ octahedron]", "F": "1 Zr at 2.01 Å and 1 In at 2.29 Å (Zr–F–In 173°)"}, "shortest_distances_of_other_pairs_Å": {"In–In": 3.43}, "lowest_mixture_of_other_formulas": [{"formula": "InZr3F15", "space_group": "R-3c", "share_of_atoms": 0.704, "formation_energy_eV_per_atom": -3.829, "structure_is_from": "the Materials Project"}, {"formula": "InF2", "space_group": "C2/c", "share_of_atoms": 0.167, "formation_energy_eV_per_atom": -2.52, "structure_is_from": "Alexandria"}, {"formula": "In", "share_of_atoms": 0.13}], "energy_above_that_mixture_meV_per_atom": 69}, "structure": {"cell": {"a": 5.74, "c": 6.372}, "sites": [["In", "2d", "1/3", "2/3", 0.4295], ["Zr", "1a", 0, 0, 0], ["F", "6i", 0.1642, 0.8358, 0.1847]], "relaxed_in": "r²SCAN+rVV10", "before_relaxation": {"source": "a calculated one from the Alexandria database", "space_group": "P-3m1", "cell": {"a": 6.304, "c": 5.346}, "sites": [["In", "2d", "1/3", "2/3", 0.5], ["Zr", "1a", 0, 0, 0], ["F", "6i", 0.154, 0.846, 0.2183]]}}, "notes_on_the_results": {"notes": ["The crystal's relaxation moved far from the starting structure.", "Through its 3 F, In shares corners with 3 Zr. Through its 6 F, Zr shares corners with 6 In.", "The strongest bonds, judged by their lengths, form layers, and the shortest contact between those is In–In at 3.43 Å.", "Started from a learned potential's guess instead, DFT relaxes the crystal into another form, which isn't clearly lower.", "Another structure of this formula, one from Alexandria in space group C2/m, lies 1 meV per atom below the crystal, which counts as a tie, and its volume is about 10% smaller.", "No moments survive from a start with parallel spins.", "The band gap is indirect, from Γ to K. The least direct gap lies at Γ."]}, "run_times": {"relaxation_and_ground_state": ["The learned potential PET-MAD, first guess at the structure, which DFT may not use (9 atoms): 10 s on 4 vCPUs (Intel Xeon).", "r²SCAN+rVV10 single point, 2 runs (9 atoms, 80 k-points, spin-polarised): 8 to 11 s each on 4 vCPUs (AMD EPYC).", "r²SCAN+rVV10 relaxation, 4 runs (9 atoms): from 15 s (4×4×4 k-mesh, 7 steps) to 23 s (80 k-points, 10 steps) on 4 vCPUs (AMD EPYC), summing to 78 s.", "r²SCAN+rVV10 relaxation, 2 runs (9 atoms, 2 steps): 6 s (252 k-points) and 6 s (288 k-points) on 16 vCPUs (AMD EPYC).", "r²SCAN+rVV10 single point with band energies, 2 runs (9 atoms, 4×4×4 k-mesh): 7 s (bands at 16 k-points) and 11 s (bands at 76 k-points) on 4 vCPUs (AMD EPYC).", "Together these used 12 vCPU-minutes."]}}